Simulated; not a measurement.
{"formula": "Rb2PtAs", "space_group": "Cmcm", "property": "relaxed structure and formation energy", "method": {"name": "r²SCAN+rVV10", "program": "our DFT code", "known_error": "On compounds with a large volume per atom in our tests, it missed measured formation enthalpies by 0.06 eV per atom and volumes by 1.7% on average. Its competing phases and elements may have used any of our builds. Put on one zero, their energies agreed within 0.13 meV per atom in nine of ten, but about one magnetic run in fifty ended in another state."}, "notes": ["A learned potential took the relaxation's first steps, and DFT finished it. No distortion of lower symmetry was looked for, except any that an order of spins or orbitals brings, so the crystal may be unstable against one.", "The values with spin–orbit coupling rest on a further run, with no atom moved and the spins started along c. All the others leave it out. In our tests on six compounds, our DFT code and VASP differed by 0.01 eV per atom on average in the coupling's effect on the formation energy.", "The hull is built from a list of measured and predicted phases of these elements, in the same method. Most of those were relaxed by a learned potential and then loosely by DFT, which in a few left the potential's cell as it was.", "In our tests the cohesive energies of 22 transition metals missed by 0.4 eV per atom on average, and a compound carries its elements' errors in proportion.", "The states at the Fermi level are averaged over about 0.1 eV.", "The formation energy is relative to bcc Rb, fcc Pt and grey As.", "r²SCAN+rVV10 can give a metal moments that are too large, or that the real one lacks, and can choose the wrong order."], "caution": "Some of these results are doubtful; see the notes after them.", "structure": {"cell": {"a": 10.279, "b": 7.849, "c": 5.81}, "sites": [["Rb", "8g", 0.1722, 0.3481, 0.25], ["Pt", "4a", 0, 0, 0], ["As", "4c", 0, 0.7524, 0.25]], "relaxed_in": "r²SCAN+rVV10", "before_relaxation": {"source": "a calculated one, made by putting other elements into a structure from the Materials Project or the Crystallography Open Database and relaxing it with the learned potential PET-OMat", "space_group": "Cmcm", "cell": {"a": 10.511, "b": 7.903, "c": 5.995}, "sites": [["Rb", "8g", 0.1724, 0.3467, 0.25], ["Pt", "4a", 0, 0, 0], ["As", "4c", 0, 0.755, 0.25]]}}, "values": {"formation_energy_eV_per_atom": -0.512, "energy_above_hull_meV_per_atom": 0, "cohesive_energy_eV_per_atom": 3.22, "band_gap_eV": 0.0, "states_at_fermi_level_per_eV_per_atom": 0.27, "unenhanced_sommerfeld_coefficient_mJ_per_K2_per_mol_of_atoms": 0.63, "density_g_per_cm3": 6.25, "volume_Å3_per_atom": 29.3, "magnetic_order": "ferromagnetic", "kind_of_order_is_decided_in_this_method": false, "net_moment_μB_per_formula_unit": 0.51, "formation_energy_with_spin_orbit_eV_per_atom": -0.494, "band_gap_with_spin_orbit_eV": 0.0, "states_at_fermi_level_with_spin_orbit_per_eV_per_atom": 0.31, "dimensions_of_bonding": 3, "is_polar": false, "nearest_neighbours_Å": {"Pt–As": 2.43, "Rb–As": 3.45}, "neighbours": {"Rb": "4 As (1 at 3.45, 2 at 3.49 and 1 at 3.63 Å), 1 Rb at 3.54 Å and 2 Pt at 3.56 Å [RbAs₄, with angles of 87, 113, 116 and 132°]", "Pt": "2 As at 2.43 Å (180° apart) and 2 Pt at 2.90 Å", "As": "2 Pt at 2.43 Å (74° apart) and 8 Rb (2 at 3.45, 4 at 3.49 and 2 at 3.63 Å)"}, "lowest_mixture_of_other_formulas": [{"formula": "Rb5PtAs2", "space_group": "P6_3/mmc", "share_of_atoms": 0.571, "formation_energy_eV_per_atom": -0.472, "structure_is_by_analogy": true}, {"formula": "RbPtAs", "space_group": "P2_1/c", "share_of_atoms": 0.321, "formation_energy_eV_per_atom": -0.596, "structure_is_from": "Alexandria"}, {"formula": "RbPt2", "space_group": "Cmce", "share_of_atoms": 0.107, "formation_energy_eV_per_atom": -0.23, "structure_is_by_analogy": true}], "energy_above_that_mixture_meV_per_atom": -27}, "notes_on_the_results": {"notes": ["Learned potentials relaxed some other structures of this formula and put them higher, and DFT didn't calculate them, so one may still be lower. The nearest is in space group C2/c, and is estimated to lie about 50 meV per atom higher.", "The relaxed crystal is itself among the listed phases, one from Alexandria.", "The magnetic order is undecided, since the lowest states are too close to rank with confidence.", "Its electrons could fill whole bands, but these overlap the next by at least 1.24 eV."]}, "run_times": {"relaxation_and_ground_state": ["The learned potential PET-MAD, first guess at the structure, which DFT may not use (8 atoms): 14 s on 4 vCPUs (Intel Xeon).", "Our DFT code, r²SCAN+rVV10 single point, 2 runs (8 atoms): 15 s (36 k-points, spin-polarised) and 16 s (192 k-points, light settings) on 4 vCPUs (Intel Xeon).", "Our DFT code, r²SCAN+rVV10 single point, 18 runs: from 6 s (8 atoms, 252 k-points, spin-polarised, light settings) to 68 s (32 atoms, 64 k-points, spin-polarised, light settings) on 16 vCPUs, summing to 5.6 min.", "Our DFT code, r²SCAN+rVV10 relaxation, 2 runs (8 atoms, 180 k-points): 14 s (spin-polarised, 6 steps) and 19 s (5 steps) on 16 vCPUs (Intel Xeon).", "Our DFT code, r²SCAN+rVV10 single point with band energies (8 atoms, 420 k-points, bands at 171 k-points, spin-polarised): 15 s on 16 vCPUs (AMD EPYC).", "Our DFT code, r²SCAN+rVV10 single point with density of states (8 atoms, 105 k-points, 840-point k-mesh for the density of states, spin-polarised): 22 s on 16 vCPUs (Intel Xeon).", "Our DFT code, r²SCAN+rVV10+SOC single point with density of states (8 atoms, 105 k-points, 840-point k-mesh for the density of states): 51 s on 16 vCPUs (Intel Xeon).", "Together these used 2.1 vCPU-hours."]}}